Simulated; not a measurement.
{"material": "amorphous SiZrO₄ on monolayer WSe₂", "family": "amorphous insulators on monolayer channels", "design": {"channel": "WSe2", "host": "Si", "guest": "Zr", "share": 0.5, "nitrogen": 0}, "what": "one cell of amorphous SiZrO₄", "formula": "Zr18O72Si18", "method": "Quenched from the melt with the learned potential PET-MAD, which also gave the vibrations, and relaxed with its cell in r²SCAN (our DFT code). The gap with vibrations is from one snapshot, so its difference from the gap at rest is noisy. A gap is at Γ. It passes over one filled level for every 20 anions, and up to as many empty ones that are spread over fewer than ten atoms. The optical permittivity is from r²SCAN in VASP.", "check_against_measurements": {"summary": "This method failed its check, against 20 barriers for holes by photoemission on MoS₂ and WS₂ of one or more layers. A change of insulator was 1.31 eV off (root mean square), where 0.5 was allowed and predicting no change gives 1.28. The values were 1.0 eV off, and the worst, one each of TiO₂ and ZnO, 2.5 eV. Three changes of channel on silica were 0.95 eV off, against 0.57. Six conduction edges by internal photoemission were from 0.4 eV too low to 1.4 eV too high. These figures are from before hydrogen was tethered to the anions in the melt. The channel's gap, which the barrier for electrons subtracts, is unchecked, as are the density, the permittivity and the bonds.", "properties": {}}, "caveats": ["By our own rule, a cell is partly crystallised if its cations' strongest Bragg peak is over half a perfect crystal's. Glassy ones have 0.15 to 0.4 of it, and some lie between.", "The hybrid's gaps of these glasses can miss those of real films by about 2 eV either way. Silica's is 9.9 eV against a measured 8.9 (Afanas'ev and Stesmans, 2000)."], "quench_ps": 13.8, "partly_crystallised": false, "density_g_cm3": 3.539, "optical_permittivity_zz": 3.115, "gap_ev": {"r2scan": 4.764, "hse06": 5.935, "dielectric_dependent_pbe0": 7.431, "dielectric_dependent_pbe0_with_vibrations": 7.317}, "cations": {"Si": {"anions_around": 4.056, "median_bond_angstrom": 1.623}, "Zr": {"anions_around": 5.889, "median_bond_angstrom": 2.11}}, "largest_force_left_ev_angstrom": 0.055, "structure_from_learned_potential": {"lattice_angstrom": [[11.564, 0.0, 0.0], [0.0, 11.564, 0.0], [0.0, 0.0, 11.564]], "sites_fractional": [["O", 0.0911, 0.4347, 0.9166], ["O", 0.384, 0.7619, 0.2996], ["O", 0.0839, 0.6471, 0.083], ["O", 0.0189, 0.102, 0.2054], ["O", 0.3626, 0.0984, 0.8734], ["O", 0.2548, 0.1095, 0.1093], ["Zr", 0.6319, 0.253, 0.1463], ["Zr", 0.8216, 0.7571, 0.222], ["Zr", 0.5129, 0.5128, 0.7624], ["O", 0.9047, 0.3427, 0.9921], ["Zr", 0.2451, 0.4801, 0.863], ["O", 0.2005, 0.7356, 0.9057], ["O", 0.1987, 0.3445, 0.3399], ["Zr", 0.7605, 0.1589, 0.6934], ["Zr", 0.4182, 0.0921, 0.0467], ["O", 0.9124, 0.8975, 0.3357], ["Si", 0.7534, 0.6788, 0.8351], ["O", 0.2531, 0.7896, 0.1304], ["O", 0.8303, 0.6204, 0.1288], ["O", 0.1509, 0.011, 0.891], ["Si", 0.6328, 0.1229, 0.4191], ["Si", 0.3826, 0.0458, 0.3583], ["Si", 0.978, 0.797, 0.4117], ["O", 0.6498, 0.2555, 0.3567], ["O", 0.2725, 0.5402, 0.0569], ["O", 0.344, 0.3385, 0.1119], ["Si", 0.483, 0.4684, 0.4621], ["O", 0.3433, 0.5821, 0.751], ["O", 0.6416, 0.6229, 0.7677], ["O", 0.6694, 0.7193, 0.2913], ["Si", 0.1591, 0.5501, 0.1512], ["O", 0.5305, 0.2276, 0.9886], ["O", 0.1427, 0.4622, 0.6971], ["O", 0.1183, 0.8163, 0.427], ["Zr", 0.8122, 0.476, 0.0412], ["O", 0.6682, 0.1276, 0.5552], ["Si", 0.9596, 0.7749, 0.6752], ["O", 0.3952, 0.9179, 0.0401], ["O", 0.0336, 0.8921, 0.7066], ["Si", 0.0745, 0.5521, 0.614], ["O", 0.9205, 0.106, 0.6331], ["O", 0.1025, 0.2317, 0.0256], ["O", 0.2786, 0.3262, 0.804], ["Zr", 0.5181, 0.6483, 0.2701], ["Zr", 0.7712, 0.0241, 0.9812], ["Si", 0.9799, 0.1431, 0.5076], ["Si", 0.2968, 0.2846, 0.4156], ["O", 0.8107, 0.9182, 0.1244], ["O", 0.0873, 0.0586, 0.4926], ["O", 0.9222, 0.789, 0.541], ["Zr", 0.9961, 0.048, 0.7951], ["O", 0.7128, 0.1931, 0.8638], ["Si", 0.2585, 0.0417, 0.8062], ["Zr", 0.1939, 0.9362, 0.563], ["O", 0.7023, 0.7752, 0.9255], ["O", 0.3092, 0.1659, 0.3351], ["O", 0.2693, 0.7664, 0.5843], ["O", 0.7015, 0.0386, 0.3355], ["O", 0.4991, 0.0875, 0.4204], ["O", 0.0259, 0.2389, 0.8122], ["O", 0.8474, 0.7453, 0.7525], ["O", 0.5787, 0.3552, 0.7869], ["Zr", 0.2515, 0.6808, 0.4152], ["Si", 0.0284, 0.3116, 0.9381], ["O", 0.3893, 0.9679, 0.242], ["O", 0.5041, 0.4743, 0.5973], ["O", 0.4882, 0.5139, 0.1591], ["O", 0.5968, 0.9954, 0.974], ["O", 0.5077, 0.1523, 0.1869], ["O", 0.9466, 0.0636, 0.9642], ["O", 0.6075, 0.4792, 0.3891], ["Si", 0.7099, 0.3856, 0.3541], ["Zr", 0.5399, 0.8333, 0.9641], ["O", 0.7343, 0.3972, 0.2166], ["O", 0.8169, 0.0166, 0.8001], ["O", 0.4527, 0.7801, 0.8301], ["O", 0.3157, 0.9746, 0.4582], ["O", 0.6681, 0.3793, 0.0021], ["O", 0.948, 0.497, 0.588], ["O", 0.9393, 0.6887, 0.3337], ["Zr", 0.1961, 0.2738, 0.1795], ["O", 0.1048, 0.4233, 0.1536], ["O", 0.7615, 0.1445, 0.1163], ["Si", 0.3938, 0.4639, 0.0703], ["O", 0.0551, 0.6707, 0.6877], ["Zr", 0.8595, 0.0478, 0.2599], ["O", 0.1502, 0.5721, 0.5009], ["O", 0.8108, 0.3173, 0.6484], ["O", 0.4191, 0.5859, 0.4174], ["O", 0.0634, 0.8698, 0.0518], ["O", 0.4281, 0.4723, 0.9327], ["Zr", 0.1666, 0.2843, 0.6847], ["Si", 0.1508, 0.7634, 0.0372], ["Zr", 0.0938, 0.0418, 0.0648], ["Si", 0.8944, 0.374, 0.5529], ["O", 0.8214, 0.395, 0.4348], ["Si", 0.6192, 0.291, 0.9009], ["O", 0.2643, 0.2647, 0.5483], ["O", 0.2056, 0.5983, 0.2725], ["O", 0.292, 0.9306, 0.7259], ["O", 0.1774, 0.1022, 0.7022], ["O", 0.8899, 0.147, 0.405], ["O", 0.4955, 0.76, 0.1243], ["Si", 0.3778, 0.8414, 0.1711], ["O", 0.4195, 0.3543, 0.415], ["Zr", 0.2996, 0.7542, 0.7618], ["O", 0.8114, 0.5688, 0.8988], ["O", 0.0091, 0.2841, 0.5406]]}, "structure_after_r2scan": {"lattice_angstrom": [[11.679, -0.309, 0.178], [-0.309, 11.402, -0.322], [0.178, -0.322, 11.646]], "sites_fractional": [["O", 0.0409, 0.4407, 0.9322], ["O", 0.3812, 0.7704, 0.287], ["O", 0.0779, 0.6419, 0.1027], ["O", 0.0278, 0.121, 0.1994], ["O", 0.3614, 0.1215, 0.8799], ["O", 0.2442, 0.1138, 0.1215], ["Zr", 0.6735, 0.2424, 0.1002], ["Zr", 0.8331, 0.7356, 0.2186], ["Zr", 0.4927, 0.5511, 0.769], ["O", 0.8827, 0.3044, 0.0005], ["Zr", 0.2142, 0.4986, 0.8742], ["O", 0.1848, 0.7069, 0.9093], ["O", 0.2057, 0.3104, 0.3433], ["Zr", 0.7675, 0.1487, 0.6944], ["Zr", 0.4075, 0.1435, 0.0528], ["O", 0.9295, 0.8887, 0.3287], ["Si", 0.7575, 0.702, 0.831], ["O", 0.2652, 0.7875, 0.1129], ["O", 0.8356, 0.5921, 0.1188], ["O", 0.1543, 0.0104, 0.8886], ["Si", 0.6409, 0.0978, 0.4363], ["Si", 0.394, 0.031, 0.3739], ["Si", 0.9842, 0.7909, 0.406], ["O", 0.6336, 0.2387, 0.4229], ["O", 0.2454, 0.5185, 0.0679], ["O", 0.3318, 0.3222, 0.0994], ["Si", 0.4915, 0.4929, 0.4658], ["O", 0.3135, 0.5846, 0.7526], ["O", 0.6398, 0.6475, 0.778], ["O", 0.6731, 0.7122, 0.2733], ["Si", 0.1428, 0.5438, 0.1701], ["O", 0.5302, 0.2677, 0.9813], ["O", 0.1154, 0.4665, 0.7085], ["O", 0.1217, 0.8085, 0.4333], ["Zr", 0.8587, 0.486, 0.9889], ["O", 0.6812, 0.0795, 0.5658], ["Si", 0.9584, 0.7791, 0.6623], ["O", 0.4042, 0.9444, 0.0382], ["O", 0.0439, 0.8951, 0.6944], ["Si", 0.0741, 0.5502, 0.61], ["O", 0.9331, 0.0961, 0.632], ["O", 0.1003, 0.2307, 0.0139], ["O", 0.2383, 0.3378, 0.8217], ["Zr", 0.5125, 0.6619, 0.2497], ["Zr", 0.7856, 0.977, 0.9845], ["Si", 0.9922, 0.1342, 0.5088], ["Si", 0.3074, 0.2862, 0.4271], ["O", 0.8293, 0.8905, 0.1309], ["O", 0.106, 0.0626, 0.4945], ["O", 0.9195, 0.7891, 0.5324], ["Zr", 0.9971, 0.0467, 0.7937], ["O", 0.6857, 0.2213, 0.8291], ["Si", 0.2631, 0.0549, 0.809], ["Zr", 0.1957, 0.9414, 0.5723], ["O", 0.7138, 0.8006, 0.9311], ["O", 0.3528, 0.162, 0.3796], ["O", 0.2661, 0.7681, 0.5927], ["O", 0.7153, 0.0369, 0.3339], ["O", 0.5177, 0.0301, 0.4262], ["O", 0.0114, 0.232, 0.8124], ["O", 0.8454, 0.7741, 0.7444], ["O", 0.5614, 0.4011, 0.7893], ["Zr", 0.262, 0.6877, 0.4216], ["Si", 0.01, 0.2974, 0.9441], ["O", 0.3828, 0.9793, 0.243], ["O", 0.4912, 0.5205, 0.6016], ["O", 0.4651, 0.5214, 0.148], ["O", 0.6197, 0.0062, 0.9581], ["O", 0.5375, 0.1593, 0.1605], ["O", 0.9542, 0.0351, 0.9638], ["O", 0.6199, 0.4695, 0.4119], ["Si", 0.697, 0.3564, 0.3745], ["Zr", 0.5319, 0.8561, 0.9554], ["O", 0.7098, 0.3451, 0.2357], ["O", 0.822, 0.0244, 0.8065], ["O", 0.4441, 0.7672, 0.8272], ["O", 0.3168, 0.951, 0.4593], ["O", 0.6963, 0.4053, 0.9776], ["O", 0.9516, 0.495, 0.567], ["O", 0.9439, 0.6748, 0.3299], ["Zr", 0.1548, 0.265, 0.1873], ["O", 0.0761, 0.4189, 0.1805], ["O", 0.781, 0.1097, 0.1132], ["Si", 0.3729, 0.4551, 0.0637], ["O", 0.045, 0.6745, 0.6788], ["Zr", 0.8658, 0.0378, 0.2574], ["O", 0.1696, 0.566, 0.51], ["O", 0.817, 0.3075, 0.6387], ["O", 0.4398, 0.608, 0.4082], ["O", 0.0698, 0.8589, 0.0591], ["O", 0.396, 0.4909, 0.9295], ["Zr", 0.1527, 0.2899, 0.6844], ["Si", 0.1509, 0.7508, 0.0437], ["Zr", 0.0977, 0.0323, 0.0591], ["Si", 0.8972, 0.3641, 0.5402], ["O", 0.8257, 0.3719, 0.4248], ["Si", 0.6142, 0.3278, 0.8845], ["O", 0.2658, 0.2867, 0.5603], ["O", 0.2023, 0.5995, 0.283], ["O", 0.3001, 0.939, 0.7314], ["O", 0.1858, 0.1071, 0.7064], ["O", 0.9086, 0.1295, 0.4056], ["O", 0.5001, 0.7827, 0.114], ["Si", 0.3813, 0.8559, 0.1637], ["O", 0.4116, 0.3832, 0.4193], ["Zr", 0.2874, 0.758, 0.7635], ["O", 0.8327, 0.5995, 0.8733], ["O", 0.0156, 0.2813, 0.5384]]}, "run_times": ["r²SCAN and HSE06 on the channel in our DFT code, 2 runs (3 to 12 atoms): 24 to 45 s each on 16 vCPUs (AMD EPYC, Intel Xeon).", "melt, quench and vibrations of the glass with PET-MAD, 6 runs (108 atoms): 3,154 to 3,234 s each on 4 vCPUs (AMD EPYC).", "r²SCAN relaxation of the glass in our DFT code, 6 runs (108 atoms): 109 to 678 s each on 16 vCPUs (AMD EPYC, Intel Xeon).", "levels of the glass in our DFT code, once with HSE06 and twice with dielectric-dependent PBE0, 6 runs (108 atoms): 219 to 726 s each on 16 vCPUs (AMD EPYC, Intel Xeon).", "melt and quench of the film with PET-MAD, 16 runs (138 atoms): 2,340 to 4,537 s each on 4 vCPUs (AMD EPYC).", "relaxation of the sheet on the film with PET-MAD and D3, 16 runs (174 atoms): 453 to 1,020 s each on 4 vCPUs (AMD EPYC).", "r²SCAN+rVV10 relaxation of the stack in our DFT code, 15 runs (174 atoms): 90 to 253 s each on 16 vCPUs (AMD EPYC, Intel Xeon).", "r²SCAN+rVV10 relaxation of the stack in our DFT code, with no result as it stopped with an error, 2 runs: 234 to 244 s each on 16 vCPUs (AMD EPYC)."]}